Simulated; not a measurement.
{"formula": "Ba3Sr3Sb2P4", "space_group": "P-62m", "property": "effective masses", "method": {"name": "r²SCAN+rVV10 without spin–orbit coupling or phonons, as the bare bands' conductivity masses, averaged over each edge's carriers at 300 K", "program": "The DFT code and BoltzTraP2 26.3.1", "known_error": "In our tests against HSE06 with spin–orbit coupling, r²SCAN's mean masses were 8% off for the electrons of 12 semiconductors and 13% off for the holes of nine, which were mostly too light."}, "notes": ["A carrier's mass is the harmonic mean over directions.", "The distance to the next band is the least at one k-point, among the states within 0.1 eV of the edge.", "Spin–orbit coupling on its heavy atoms can change the masses markedly.", "Spin–orbit coupling splits a degenerate valence top, and can make the holes' density-of-states mass lighter.", "The remaining notes are on the crystal's structure and ground state.", "Without spin–orbit coupling, a narrow gap in r²SCAN+rVV10 of a compound of Sb, Te, Hg or Tl can be too wide as well as too narrow.", "With spin–orbit coupling a gap in r²SCAN+rVV10 is usually too narrow, so it needn't be nearer the real one than the gap without."], "caution": "Some of these results are doubtful; see the notes after them.", "values": {"electron_mass_mₑ": 0.25, "electron_masses_by_direction_mₑ": {"in the ab plane": 4.4, "along c": 0.086}, "electron_density_of_states_mass_mₑ": 1.8, "effective_density_of_conduction_states_at_300_K_per_cm3": 6.1e+19, "conduction_bottom_at": "A", "distance_to_the_next_conduction_band_eV": 0.0, "hole_mass_mₑ": 0.75, "hole_masses_by_direction_mₑ": {"in the ab plane": 1.1, "along c": 0.48}, "hole_density_of_states_mass_mₑ": 1.2, "effective_density_of_valence_states_at_300_K_per_cm3": 3.3e+19, "valence_top_at": "Γ", "distance_to_the_next_valence_band_eV": 0.0}, "structure": {"cell": {"a": 8.475, "c": 6.476}, "sites": [["Ba", "3f", 0.3776, 0, 0], ["Sr", "3g", 0.6697, 0, 0.5], ["Sb", "2e", 0, 0, 0.2197], ["P", "4h", "1/3", "2/3", 0.3216]], "relaxed_in": "r²SCAN+rVV10", "starting_structure": "a calculated one from the Open Quantum Materials Database"}, "ground_state": {"method": "r²SCAN+rVV10", "program": "dft", "energy_above_hull_meV_per_atom": 35, "magnetic_order": "none"}, "notes_on_the_results": {"notes": ["Two bands meet at the valence top, to within 5 meV.", "HSE06 puts the conduction bottom at H, so the electrons' masses may differ from these."]}, "run_times": {"this_property": ["r²SCAN+rVV10 single point with band energies (12 atoms, 80 k-points, bands at 20 k-points): 20 s on 4 vCPUs (AMD EPYC).", "r²SCAN+rVV10 single point with band energies, 5 runs (12 atoms, 80 k-points): from 15 s (bands at 124 k-points) to 36 s (bands at 320 k-points) on 16 vCPUs (AMD EPYC), summing to 2.0 min.", "BoltzTraP2, band interpolation and Boltzmann transport (12 atoms, 6 bands, 513 irreducible k-points): 18 s on 4 vCPUs (AMD EPYC).", "Together these used 35 vCPU-minutes."]}}